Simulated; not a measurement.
{"formula": "Mg3PdPt2", "space_group": "Cmmm", "property": "relaxed structure and formation energy", "method": {"name": "r²SCAN", "program": "our DFT code", "known_error": "On alloys and other crystals with few anions or none in our tests, it missed measured formation enthalpies by 0.05 eV per atom and volumes by 1.5% on average. Its competing phases and elements may have used any of our builds. Put on one zero, their energies agreed within 0.13 meV per atom in nine of ten, but about one magnetic run in fifty ended in another state."}, "notes": ["A learned potential took the relaxation's first steps, and DFT finished it. No distortion of lower symmetry was looked for, except any that an order of spins or orbitals brings, so the crystal may be unstable against one.", "The values with spin–orbit coupling rest on a further run, with no atom moved. All the others leave it out. In our tests on six compounds, our DFT code and VASP differed by 0.01 eV per atom on average in the coupling's effect on the formation energy.", "The hull is built from a list of measured and predicted phases of these elements, in the same method. Most of those were relaxed by a learned potential and then loosely by DFT, which in a few left the potential's cell as it was.", "In our tests the cohesive energies of 22 transition metals missed by 0.4 eV per atom on average, and a compound carries its elements' errors in proportion.", "The states at the Fermi level are averaged over about 0.1 eV.", "A label such as Mg1 counts that element's sites, in the structure's order.", "The formation energy is relative to hcp Mg, fcc Pd (ferromagnetic in r²SCAN, unlike the real metal; the moments lower that metal by about 10 meV per Pd atom) and fcc Pt."], "structure": {"cell": {"a": 4.236, "b": 12.704, "c": 3.46}, "sites": [["Mg", "2a", 0, 0, 0], ["Mg", "4i", 0, 0.3321, 0], ["Pd", "2c", 0.5, 0, 0.5], ["Pt", "4j", 0, 0.1663, 0.5]], "relaxed_in": "r²SCAN", "before_relaxation": {"source": "a calculated one from the Alexandria database", "space_group": "Cmmm", "cell": {"a": 4.275, "b": 12.825, "c": 3.489}, "sites": [["Mg", "2a", 0, 0, 0], ["Mg", "4i", 0, 0.3323, 0], ["Pd", "2c", 0.5, 0, 0.5], ["Pt", "4j", 0, 0.1663, 0.5]]}}, "values": {"formation_energy_eV_per_atom": -0.851, "energy_above_hull_meV_per_atom": 6, "cohesive_energy_eV_per_atom": 4.28, "band_gap_eV": 0.0, "states_at_fermi_level_per_eV_per_atom": 0.2, "unenhanced_sommerfeld_coefficient_mJ_per_K2_per_mol_of_atoms": 0.47, "density_g_per_cm3": 10.16, "volume_Å3_per_atom": 15.52, "magnetic_order": "none", "formation_energy_with_spin_orbit_eV_per_atom": -0.822, "band_gap_with_spin_orbit_eV": 0.0, "states_at_fermi_level_with_spin_orbit_per_eV_per_atom": 0.21, "dimensions_of_bonding": 3, "is_polar": false, "nearest_neighbours_Å": {"Mg–Pt": 2.73, "Mg–Pd": 2.74}, "neighbours": {"Mg1": "4 Pt at 2.73 Å, 4 Pd at 2.74 Å and 4 Mg at 3.01 Å [cuboctahedron]", "Mg2": "6 Pt (2 at 2.73 and 4 at 2.74 Å), 2 Pd at 2.75 Å and 4 Mg (2 at 2.97 and 2 at 3.01 Å) [cuboctahedron]", "Pd": "8 Mg (4 at 2.74 and 4 at 2.75 Å) and 4 Pt at 2.99 Å [cuboctahedron]", "Pt": "8 Mg (4 at 2.73 and 4 at 2.74 Å), 2 Pd at 2.99 Å and 2 Pt at 3.00 Å [cuboctahedron]"}, "shortest_distances_of_other_pairs_Å": {"Pd–Pd": 3.46}, "lowest_mixture_of_other_formulas": [{"formula": "Mg2PdPt", "space_group": "I4/mmm", "share_of_atoms": 0.667, "formation_energy_eV_per_atom": -0.829, "structure_is_from": "OQMD"}, {"formula": "MgPt", "space_group": "P4/mmm", "share_of_atoms": 0.333, "formation_energy_eV_per_atom": -0.912, "structure_is_by_analogy": true}], "energy_above_that_mixture_meV_per_atom": 6}, "notes_on_the_results": {"notes": ["Another structure of this formula, one from Alexandria in space group P4/mmm, lies 3 meV per atom above the crystal, which counts as a tie, and has nearly the same volume.", "No lower state came from starting with parallel spins."]}, "run_times": {"relaxation_and_ground_state": ["The learned potential PET-MAD, first guess at the structure, which DFT may not use (6 atoms): 13 s on 4 vCPUs (AMD EPYC).", "Our DFT code, r²SCAN single point, 5 runs (6 atoms): from 8 s (336 k-points, light settings) to 21 s (972 k-points) on 4 vCPUs (AMD EPYC), summing to 65 s.", "Our DFT code, r²SCAN relaxation (6 atoms, 384 k-points, 6 steps): 25 s on 4 vCPUs (AMD EPYC).", "Our DFT code, r²SCAN relaxation (6 atoms, 972 k-points, 5 steps): 11 s on 16 vCPUs (AMD EPYC).", "Our DFT code, r²SCAN single point with band energies (6 atoms, 432 k-points, bands at 364 k-points): 10 s on 16 vCPUs (AMD EPYC).", "Our DFT code, r²SCAN single point with density of states (6 atoms, 288 k-points, 2,304-point k-mesh for the density of states): 15 s on 4 vCPUs (AMD EPYC).", "Our DFT code, r²SCAN+SOC single point with density of states (6 atoms, 288 k-points, 2,304-point k-mesh for the density of states): 20 s on 16 vCPUs (AMD EPYC).", "Together these used 19 vCPU-minutes."]}}